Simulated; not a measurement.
{"step": "CH2NH* → CH2N* + H*", "face": "γ-TiAl(110)", "about": "Part of a network of reactions for the thermal atomic layer deposition of TiAl on itself. The slab was cut from the crystal at rev-vdW-DF2's lattice (a = 2.808, c = 4.064 Å), and is 8.4 Å thick, with its lowest 57% of atoms held and Al outermost. Its indices are those of the usual four-atom cell, whose a is √2 times that one. In rev-vdW-DF2 it had the lowest surface energy, by only 1 to 3%, of 8 endings of 5 low-index faces that aren't polar, each in its smallest cell, at chemical potentials midway between those of the film's equilibria with its two neighbouring solids. In rev-vdW-DF2's tests of this slab with Cl, CO and an adatom, a finer k-mesh than the energies' moved an energy of adsorption by up to 0.02 eV (1.3%), a wider cell (where the site was the same) by 0.02 eV (1.4%), and more held layers by 0.09 eV (6.0%), where the percentages are of those energies' mean size. The film is taken to be this form of the crystal, though it may grow in another, or be amorphous. The clean slab has no moment in rev-vdW-DF2, but r²SCAN+rVV10 has a magnetic state that is 5 meV an atom lower, which isn't used.", "method": "Plane-wave PAW DFT in our DFT code. rev-vdW-DF2 made the structures and vibrations, from starts that learned potentials proposed, and r²SCAN+rVV10, optB88-vdW and RPBE are single points on those structures. optB88-vdW is close kin to rev-vdW-DF2, so their agreement shows little, and RPBE has no dispersion, so it binds large fragments too weakly. A star marks what is adsorbed. Each fragment is alone in its cell on a clean face, where a film that grows is crowded and rough. Energies are electronic, with no zero-point energy unless they say so. The slab is Al48Ti36, with its lowest 48 atoms held, in a cell of 1.37 nm² by 25 Å, with a dipole correction. Its k-mesh is 2×2 shifted for structures and 3×3 for energies, which are extrapolated from a Gaussian smearing of 0.2 eV. Each energy had a search for lower electronic states. rev-vdW-DF2's also tested for a magnet, and the other methods have spin only where it found one. Wavenumbers are with the slab held still, so by the reduced mass the stretch of a bond to one of its atoms is too low, by up to about half where that atom is much the lighter. Reactants and products are each at their lowest found, and apart, from runs that aren't among those timed here. Free molecules and solids were relaxed in rev-vdW-DF2 too, in cells and meshes of their own, and each method has one cutoff for them and the slab. Atoms count as bonded within 1.22 times the sum of their covalent radii plus 0.1 Å, and hollows of different stacking aren't told apart.", "search": "The learned potential PET-MAD began 18 scans and 40 guesses with the bonds half made, and refined the lowest, which it also tried at 24 other places. Another learned potential climbed from 32 copies of the lowest tops. DFT tried 2 of the lowest paths, and a lower one may exist. Moves between sites and conformers are taken to be faster than the step. One calculator jumped between all these structures, which is the likely cause of any warning on its trajectory's energy.", "known_errors": ["Against 15 barriers of small molecules on Ru, Rh, Ir and NiAl, derived from measurements (three are those of functionals that match molecular beams, one of them RPBE), the mean absolute error was 0.41 eV (46% of the mean size) in rev-vdW-DF2, 0.50 (55%) in r²SCAN+rVV10, 0.35 (39%) in optB88-vdW and 0.16 (18%) in RPBE. On average rev-vdW-DF2 put the 7 from the gas 0.56 eV (77%) too low, the 5 splittings on the surface 0.29 eV (31%) too low and the 3 recombinations 0.28 eV (22%) too high. In rev-vdW-DF2, 29 differences between them of over 0.2 eV (0.87 on average) were 58% off, and 86% had the right sign. So rev-vdW-DF2 missed our pass mark (0.2 eV and 25%, with differences under 50% off and 85% right in sign). RPBE met it. Trends between faces are barely tested. No measured case had a halogen, a precursor or a large ligand, or was on Mo or a silicide.", "A random 162 steps were searched again on PET-MAD alone, about three times as hard and from another seed. In rev-vdW-DF2 its top was over 0.1 eV lower (about 14% of a typical barrier) in 24, and that much higher in 11. Only 10 of the lower ones were converged saddles that lead to the products, and those were at most 0.5 eV lower.", "As a test of the program alone, VASP made r²SCAN+rVV10 single points on the same structures for 1099 steps of smaller fragments without spin. Its barriers differed from our DFT code's by a mean 0.004 eV (0.6% of their mean size), and by at most 0.03."], "outcome": "The top is a saddle that was converged on DFT's forces, with a negative curvature along its mode. DFT relaxations from its two sides gave the structures before and after it. Those could stop at 0.05 eV/Å, so either may be a shelf and no true minimum.", "top_above_the_reactants_eV": {"rev-vdW-DF2": 0.49, "r²SCAN+rVV10": 0.58, "optB88-vdW": 0.45, "RPBE": 0.48, "range": "0.13 eV, 26% of their mean size (0.13 eV without RPBE)"}, "top_above_the_free_molecule_eV": {"rev-vdW-DF2": -1.15, "r²SCAN+rVV10": -1.18, "optB88-vdW": -1.15, "RPBE": -0.23, "range": "0.95 eV, 102% of their mean size (0.03 eV without RPBE)", "signs": "agree"}, "reaction_energy_eV": {"rev-vdW-DF2": -1.04, "r²SCAN+rVV10": -1.05, "optB88-vdW": -1.12, "RPBE": -1.0, "range": "0.12 eV, 11% of their mean size (0.08 eV without RPBE)", "signs": "agree"}, "rates": {"about": "By transition-state theory, at kT/h over the highest in free energy of the top and the two sides, with no tunnelling, diffusion or count of equivalent paths. Where two fragments meet, a constant is per site, and is to be multiplied by both coverages. The adsorbate's atoms vibrate harmonically on a rigid slab, with imaginary modes and those under 50 cm⁻¹ raised to that, which understates the entropy of what is loosely bound.", "°C": [200, 300, 400], "forward": {"rev-vdW-DF2_zero_point_change_to_the_top_eV": -0.18, "rev-vdW-DF2_prefactor_over_the_top_at_300_°C_per_s": "1.9e+13", "log10_rate_constant_per_s": {"rev-vdW-DF2": [9.9, 10.6, 11.1], "r²SCAN+rVV10": [8.9, 9.7, 10.3], "optB88-vdW": [10.3, 10.9, 11.4], "RPBE": [10.0, 10.6, 11.1], "range": [1.4, 1.2, 1.1], "range_without_RPBE": [1.4, 1.2, 1.1]}}, "backward": {"rev-vdW-DF2_zero_point_change_to_the_top_eV": -0.05, "rev-vdW-DF2_prefactor_over_the_top_at_300_°C_per_s": "1.3e+13", "log10_rate_constant_per_s": {"rev-vdW-DF2": [-2.7, 0.2, 2.1], "r²SCAN+rVV10": [-3.8, -0.8, 1.3], "optB88-vdW": [-3.0, -0.2, 1.9], "RPBE": [-2.1, 0.6, 2.5], "range": [1.7, 1.4, 1.2], "range_without_RPBE": [1.1, 1.0, 0.8]}}, "from_the_gas": {"about": "Of an ideal gas that is trapped at every collision, and then either leaves or takes this step, on 15 sites a nm².", "collisions_per_site_and_s_at_10_Pa": [15000.0, 14000.0, 13000.0], "log10_chance_per_collision": {"rev-vdW-DF2": [0.0, 0.0, 0.0], "r²SCAN+rVV10": [0.0, 0.0, 0.0], "optB88-vdW": [0.0, 0.0, 0.0], "RPBE": [-0.8, -1.4, -1.7], "range": [0.8, 1.4, 1.7], "range_without_RPBE": [0.0, 0.0, 0.0]}}}, "in_rev-vdW-DF2": {"apart": {"CH2NH*": "C to 1 Al and 2 Ti; H to 1 Ti; N to 1 Al and 1 Ti", "CH2N*": "C to 1 Al; N to 2 Al and 2 Ti", "H*": "H to 1 Al and 2 Ti"}, "along_the_path": {"before": {"eV_against_the_top_on_the_structures_mesh": -0.25, "parting_N4–H5_Å": 1.07, "bonded": "C to 1 Al; N to 1 Al and 2 Ti; H to 1 Ti"}, "top": {"eV_against_the_top_on_the_structures_mesh": 0.0, "parting_N4–H5_Å": 1.39, "bonded": "C to 1 Al; N to 2 Al and 2 Ti; H to 1 Ti"}, "after": {"eV_against_the_top_on_the_structures_mesh": -1.53, "parting_N4–H5_Å": 2.79, "bonded": "C to 1 Al; N to 2 Al and 2 Ti; H to 1 Al and 2 Ti"}}, "at_the_top": {"bonds_to_the_slab_Å": {"C1–Al(s)": [2.04], "N4–Al(s)": [2.03, 2.5], "N4–Ti(s)": [2.06, 2.21], "H5–Ti(s)": [1.83]}, "own_bonds_Å": {"C1–H2": 1.11, "C1–H3": 1.1, "C1–N4": 1.5}, "bader_charge_e": -1.99, "bader_charges_e": {"C1": -0.32, "H2": -0.01, "H3": 0.0, "N4": -1.5, "H5": -0.16}, "work_function_eV": {"clean": 4.29, "with_it": 4.17}, "d_band_centre_of_the_bonded_atoms_when_clean_eV": 1.13, "largest_move_of_a_slab_atom_Å": 0.5, "wavenumbers_cm-1": "1219i 177 261 323 381 464 527 640 887 1094 1120 1395 1495 2882 2974", "structure_Å": "C1 0.00 0.00 1.56; H2 0.19 0.88 2.21; H3 0.21 -0.92 2.12; N4 0.83 0.06 0.32; H5 1.11 1.41 0.39; Al(s) -1.67 0.03 0.40; Ti(s) 0.67 -1.27 -1.26; Ti(s) 0.63 1.46 -1.37; Al(s) 2.85 -0.04 0.15"}}, "notes": ["No barrier was sought between the gas and its adsorbed state."], "run_times": ["a search for a fragment's poses with the learned potential PET-MAD (89 atoms): 153 s on 16 vCPUs (AMD EPYC).", "a search for a step's saddles with the learned potential PET-MAD (89 atoms): 911 s on 16 vCPUs (Intel Xeon).", "rev-vdW-DF2 search for a saddle and its ends in our DFT code, with the learned potential PET-MAD choosing the steps (89 atoms): 465 s on 16 vCPUs (AMD EPYC).", "rev-vdW-DF2 relaxation of a slab in our DFT code (84 atoms): 24 s on 16 vCPUs (AMD EPYC).", "rev-vdW-DF2 single point on a slab in our DFT code, with a search for lower electronic states, 3 runs (84 to 89 atoms): 22 to 1,421 s each on 16 vCPUs (AMD EPYC, Intel Xeon).", "r²SCAN+rVV10 single point on a slab in our DFT code, with a search for lower electronic states, 2 runs (84 to 89 atoms): 85 to 408 s each on 16 vCPUs (AMD EPYC, Intel Xeon).", "optB88-vdW single point on a slab in our DFT code, with a search for lower electronic states, 2 runs (84 to 89 atoms): 35 to 204 s each on 16 vCPUs (AMD EPYC, Intel Xeon).", "RPBE single point on a slab in our DFT code, with a search for lower electronic states, 2 runs (84 to 89 atoms): 26 to 33 s each on 16 vCPUs (AMD EPYC).", "searches for saddles and their ends with a learned potential, and not DFT (89 atoms): 26 s on one shared H100.", "rev-vdW-DF2 force constants of an adsorbate by finite differences in our DFT code (89 atoms): 681 s on 16 vCPUs (AMD EPYC)."]}